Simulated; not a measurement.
{"formula": "SiP2", "space_group": "Pa-3", "property": "relaxed structure and ground state", "method": {"name": "PBEsol", "program": "dft", "in_general": "The crystal is relaxed with density functional theory in a plane-wave PAW code, using PBEsol, a GGA functional, with spin. DFT starts from a learned potential's guess (PET-MAD or PET-OMat) where that lies near the starting structure, and from the starting structure too where the guess goes far. A few collinear magnetic orders are tried wherever a moment survives, and the relaxation keeps the starting symmetry unless such an order lowers it. All this is at 0 K, for perfectly ordered crystals, without zero-point energy, spin–orbit coupling, a Hubbard U or long-range dispersion forces."}, "values": {"volume_Å3_per_atom": 15.36, "density_g_per_cm3": 3.24, "formation_energy_eV_per_atom": -0.214, "band_gap_eV": 0.0, "magnetic_order": "none"}, "structure": {"cell": {"a": 5.691}, "sites": [["Si", "4a", 0, 0, 0], ["P", "8c", 0.3903, 0.3903, 0.3903]], "relaxed_in": "PBEsol", "starting_structure": "a measured one from the Crystallography Open Database", "before_relaxation": {"space_group": "Pa-3", "cell": {"a": 5.691}, "sites": [["Si", "4a", 0, 0, 0], ["P", "8c", 0.3906, 0.3906, 0.3906]]}}, "measured": ["Measured at an unlisted temperature: a = 5.691 Å (Zeitschrift für Kristallographie 167, 1, 1984; COD 8104412). The relaxed volume is the same. In the measured cell, the relaxed fractional coordinates put every atom within 0.01 Å of its measured place."], "notes_on_the_results": {"notes": ["Relaxed SiP₂: space group Pa-3, 12 atoms in the primitive cell, 15.36 Å³ per atom, 3.24 g/cm³", "Neighbours: Si has 6 P at 2.39 Å [SiP₆ octahedron, angles 86 to 94°]. P has 1 P at 2.16 Å and 3 Si at 2.39 Å.", "Formation energy: −0.214 eV per atom, from Si (space group Fd-3m) and black P (space group Cmce; measured enthalpies start from red P or else from white P, which lies higher).", "Magnetism: no moments survive from a start with parallel spins.", "Band gap (PBEsol): none, so it is a metal. Its electrons could fill whole bands, but these overlap the next by at least 0.88 eV. The density of states at the Fermi level, averaged over about 0.1 eV, is 0.15 per eV per atom."]}, "run_times": {"this_calculation": ["PBEsol single point, 4 runs (12 atoms): from 4 s (54 k-points, spin-polarised) to 6 s (432 k-points) on 4 vCPUs (AMD EPYC), summing to 19 s.", "PBEsol relaxation (12 atoms, 250 k-points, 5 steps): 7 s on 4 vCPUs (AMD EPYC).", "PBEsol single point with band energies (12 atoms, 250 k-points, bands at 69 k-points): 7 s on 4 vCPUs (AMD EPYC).", "Together these used 2.2 vCPU-minutes."]}}